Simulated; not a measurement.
{"series": "Films of Mo(110) between two crystals of W(110)", "what_changes": "the film's thickness", "about": "These values are gathered from the members' own records, and the series may have further members that aren't given here. A pair of members is compared in the methods that have both. The methods disagree on it if two put it in opposite orders, each by more than any stated margin, and it's otherwise too close to tell if one is within that margin. Signs are counted likewise. A percentage is null where the mean size is within the margin. Agreement between methods doesn't show that they're right.", "quantities": [{"quantity": "the specific resistance at 300 K, in fΩ m²", "methods_and_checks": ["Landauer transmission at zero bias between perfect leads, by plane-wave DFT, with every method on one structure. The value is 1/G − (1/G₁ + 1/G₂)/2, where G₁ and G₂ are the ballistic conductances of the two leads alone. This method missed its lab check. On sharp joins of 27 pairs of elemental metals, the main method differed from the resistances measured in cold, mostly sputtered multilayers by a factor of 1.8 on average, with 16 too high, and several off by over threefold. A magnet counted by a quarter of the sum of its two spins' resistances. Without the 4 pairs that mix most in those samples the mean factor was 1.6. Where two pairs' measurements differ by over 75%, it ordered them rightly 83% of the time. Through a layer of h-BN it was many orders of magnitude under the one measurement, whose transferred sheet may not have been in clean contact. We found no usable measurement for a conducting liner, a residue or a compound's join."], "members": [{"member": "1 atomic plane of Mo(110)", "note": "4:4:4 cells of W:Mo:W, with their closest rows 0° apart and strains of up to 0.4%.", "r²SCAN": 0.0991, "PBEsol": 0.0917, "LAK": 0.124, "PBEsol+SOC": 0.157}, {"member": "2 atomic planes of Mo(110)", "note": "4:4:4 cells of W:Mo:W, with their closest rows 0° apart and strains of up to 0.4%.", "r²SCAN": 0.184, "PBEsol": 0.165, "LAK": 0.188, "PBEsol+SOC": 0.274}, {"member": "4 atomic planes of Mo(110)", "note": "4:4:4 cells of W:Mo:W, with their closest rows 0° apart and strains of up to 0.4%.", "r²SCAN": 0.178, "PBEsol": 0.176, "LAK": 0.21, "PBEsol+SOC": 0.247}, {"member": "7 atomic planes of Mo(110)", "note": "4:4:4 cells of W:Mo:W, with their closest rows 0° apart and strains of up to 0.4%. In r²SCAN, PBEsol, LAK and PBEsol+SOC: the program warned of pseudosymmetry.", "r²SCAN": 0.15, "PBEsol": 0.146, "LAK": 0.184, "PBEsol+SOC": 0.196}], "agreement": {"margin": 0.02, "all methods": {"on_each_member's_sign": {"agree": 4, "disagree": 0}, "on_each_pair's_order": {"agree": 4, "disagree": 1, "too_close_to_tell": 1}}, "PBEsol against r²SCAN": {"on_each_member's_sign": {"agree": 4, "disagree": 0}, "on_each_pair's_order": {"agree": 4, "disagree": 0, "too_close_to_tell": 2}, "mean_difference": -0.0081, "mean_absolute_difference_as_percent_of_the_mean_size": 5.3, "mean_absolute_difference_in_changes_between_members_as_percent_of_their_mean_size": 19.2}, "LAK against r²SCAN": {"on_each_member's_sign": {"agree": 4, "disagree": 0}, "on_each_pair's_order": {"agree": 4, "disagree": 0, "too_close_to_tell": 2}, "mean_difference": 0.0237, "mean_absolute_difference_as_percent_of_the_mean_size": 15.5, "mean_absolute_difference_in_changes_between_members_as_percent_of_their_mean_size": 34.3}, "PBEsol+SOC against r²SCAN": {"on_each_member's_sign": {"agree": 4, "disagree": 0}, "on_each_pair's_order": {"agree": 5, "disagree": 0, "too_close_to_tell": 1}, "mean_difference": 0.0657, "mean_absolute_difference_as_percent_of_the_mean_size": 43.0, "mean_absolute_difference_in_changes_between_members_as_percent_of_their_mean_size": 50.6}}}, {"quantity": "the work of adhesion (the least, where several interfaces were parted), in J/m²", "methods_and_checks": ["Plane-wave DFT, at 0 K, with the other methods as single points. Works of adhesion missed our lab check, on 12 similar pairs, nearly all with Cu. Clean cells at 0 K differed from the measurements, most of which were made hot, by 99% of their size on average (10 too high)."], "members": [{"member": "1 atomic plane of Mo(110)", "note": "4:4:4 cells of W:Mo:W, with their closest rows 0° apart and strains of up to 0.4%.", "r²SCAN": 6.64, "PBEsol": 6.78, "RPBE": 5.82}, {"member": "2 atomic planes of Mo(110)", "note": "4:4:4 cells of W:Mo:W, with their closest rows 0° apart and strains of up to 0.4%.", "r²SCAN": 6.6, "PBEsol": 6.74, "RPBE": 5.77}, {"member": "4 atomic planes of Mo(110)", "note": "4:4:4 cells of W:Mo:W, with their closest rows 0° apart and strains of up to 0.4%.", "r²SCAN": 6.57, "PBEsol": 6.71, "RPBE": 5.74}, {"member": "7 atomic planes of Mo(110)", "note": "4:4:4 cells of W:Mo:W, with their closest rows 0° apart and strains of up to 0.4%.", "r²SCAN": 6.6, "PBEsol": 6.74, "RPBE": 5.77}], "agreement": {"margin": 0.05, "all methods": {"on_each_member's_sign": {"agree": 4, "disagree": 0}, "on_each_pair's_order": {"agree": 1, "disagree": 0, "too_close_to_tell": 5}}, "PBEsol against r²SCAN": {"on_each_member's_sign": {"agree": 4, "disagree": 0}, "on_each_pair's_order": {"agree": 1, "disagree": 0, "too_close_to_tell": 5}, "mean_difference": 0.14, "mean_absolute_difference_as_percent_of_the_mean_size": 2.1, "mean_absolute_difference_in_changes_between_members_as_percent_of_their_mean_size": null}, "RPBE against r²SCAN": {"on_each_member's_sign": {"agree": 4, "disagree": 0}, "on_each_pair's_order": {"agree": 1, "disagree": 0, "too_close_to_tell": 5}, "mean_difference": -0.827, "mean_absolute_difference_as_percent_of_the_mean_size": 12.5, "mean_absolute_difference_in_changes_between_members_as_percent_of_their_mean_size": null}}}]}